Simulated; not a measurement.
{"formula": "La4AuBr5", "space_group": "C2/m", "property": "optical response and colour of a metal", "method": {"name": "r²SCAN+rVV10", "program": "dft", "known_error": "In our tests on 21 metals, its reflectance near 633 nm missed the measured one by 4 percentage points in the median, but by 19 to 28 in copper, TiN and AuAl₂, and in an earlier test by 38 in VN."}, "notes": ["The spectrum is that of independent particles, without local fields or spin–orbit coupling. The free electrons' damping isn't calculated, but taken as 0.1 eV. The transitions between bands are smeared by 0.1 eV, and their lifetimes, which would smooth peaks and dips, are left out.", "A reflectance is a flat surface's at normal incidence, and the colour is that of its mirror reflection in daylight. They and ε are means over polarisations. The film is free-standing and has that mean ε, and the sunlight is AM1.5G. The sphere is far smaller than the wavelength, and a value for a range is a mean over photon energy. The dip is the lowest clear local minimum from 390 to 750 nm, and its place is only rough.", "r²SCAN+rVV10 misplaces the f levels of La, so the transitions from or to them are unreliable.", "The lowest plasmon is taken as the first energy at which ε₁ rises through zero with an ε₂ under 2, or under 5 if that zero is sharp. The strongest peak of energy loss can lie far higher. Over 8 eV ε₁ often grazes zero, so the plasmon can be many eV wide, and another zero could have counted. Its energy hasn't been tested against measurement."], "values": {"unscreened_plasma_energy_of_free_electrons_eV": 1.7, "least_unscreened_plasma_energy_over_polarisations_eV": 0.69, "polarisation_of_plasmon_and_onset": "in the direction in which the crystal conducts best", "lowest_plasmon_eV": 10.07, "interband_onset_eV": null, "reflectance_percent": {"450 nm": 16, "550 nm": 15, "633 nm": 28, "650 nm": 29}, "permittivity_at_633_nm": {"ε1": 0.87, "ε2": 4.6}, "dip_in_reflectance": {"wavelength_nm": 520, "reflectance_percent": 13}, "interband_ε2": {"0.5 eV": 18, "0.75 eV": 8.9, "1 eV": 7.2, "1.25 eV": 6.1, "1.5 eV": 6.1, "2 eV": 4.1, "3 eV": 3.4, "5 eV": 1.9}, "colour_CIELAB": {"L*": 48, "a*": 16, "b*": 1, "C*": 16}, "sunlight_absorbed_by_an_opaque_piece_percent": 71, "daylight_through_a_10_nm_film_percent": 74, "width_of_hyperbolic_range_eV": 0.17, "absorption_of_a_small_sphere_in_water_um2_per_um3": {"400 to 700 nm": 18, "700 to 1350 nm": 14}, "mean_interband_ε2_from_800_to_2500_nm": 8.3}, "structure": {"cell": {"a": 18.788, "b": 4.182, "c": 8.827, "beta": 105.58}, "sites": [["La", "4i", 0.1677, 0, 0.0732], ["La", "4i", 0.4887, 0, 0.7613], ["Au", "2a", 0, 0, 0], ["Br", "2c", 0, 0, 0.5], ["Br", "4i", 0.3201, 0, 0.6652], ["Br", "4i", 0.3392, 0, 0.1925]], "relaxed_in": "r²SCAN+rVV10", "starting_structure": "a calculated one from the Alexandria database"}, "ground_state": {"method": "r²SCAN+rVV10", "program": "dft", "energy_above_hull_meV_per_atom": 33, "magnetic_order": "none"}, "notes_on_the_results": {"notes": ["The free electrons' plasma energy is 1.70 eV (2.0 along b, 2.0 along a and 0.7 perpendicular to the ab plane). The plasmon is given for light polarised in the direction in which the crystal conducts best. That polarisation's ε₁ first rises through zero at 1.45 eV, but with an ε₂ of 5.2 that is too damped to count as a plasmon. The lowest zero that is sharp, or has little loss, is the plasmon at 10.07 eV.", "Up to 8 eV, the mean ε₂ of the transitions between bands has a local peak of 3.4 at 3.0 eV. For light polarised in the direction in which the crystal conducts best, the ε₂ of the transitions between bands is already over 1 at 0.3 eV, the lowest energy that is looked at, so no onset is given. A clear window, in which it stays under 1 just above the plasmon, is looked for only where the plasmon lies under 5 eV.", "At 633 nm, by axis, ε is −0.67 + 3.6i along b, 0.75 + 5.7i at 15° from a and 2.5 + 4.3i at 30° from c. Depending on the polarisation, the reflectance runs from 21 to 31%, a contrast of 10 points.", "Between 0.5 and 5 eV, a small sphere of it in water absorbs with its most prominent peak at 4.04 eV, where its cross-section for each volume is 29 μm² per μm³ and ε is 1.8 + 2.6i for the polarisation that absorbs most. The sphere's plasmon needs ε₁ near −3.5 and a small ε₂.", "From 0.32 eV to 0.49 eV the crystal is hyperbolic: ε₁ is negative for one polarisation and positive for another, and in both larger in size than ε₂. The loss matters least at 0.36 eV, where ε is −48 + 41i along b and 10 + 7.5i nearly perpendicular to the ab plane. Its lower end is set by the negative ε₁, and just beyond it ε is −63 + 65i along b. Its upper end is set by the negative ε₁, and just beyond it ε is −22 + 22i along b."]}, "run_times": {"this_property": ["r²SCAN+rVV10 single point with independent-particle optics (10 atoms, 192 k-points, 96-point k-mesh for the optics, 187 bands, k·p interpolation between the k-points): 66 s on 16 vCPUs (Intel Xeon)."]}}